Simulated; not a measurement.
{"formula": "Ga2GeBr8", "space_group": "C2/m", "property": "spin–orbit splittings at the band edges", "method": {"name": "r²SCAN with spin–orbit coupling", "program": "dft", "known_error": "In our tests on 11 semiconductors with no atom heavier than tellurium, r²SCAN's split-off energies were typically 5% under the measured ones (in Carrier and Wei, arXiv:cond-mat/0403409), while its gaps are usually too narrow, and its spin splittings have had only one test against measurement (Sakano et al., arXiv:1205.3005)."}, "notes": ["The bands, and so the gap, were made self-consistent with spin–orbit coupling, with no atom moved.", "The crystal has an inversion, which with time reversal keeps every level twofold, so no band's spins are split.", "Coordinates of k are in the reciprocal axes of the conventional cell.", "The remaining notes are on the crystal's structure and ground state.", "The gap of a halide in r²SCAN+rVV10 is typically 25 to 35% too narrow, by our tests."], "values": {"r²SCAN_gap_without_the_coupling_eV": 2.98, "r²SCAN_gap_with_the_coupling_eV": 2.96, "valence_top_at": "near k = (0.99, 0.24, −0.5)", "conduction_bottom_at": "near k = (0.01, 0, −0.26)", "valence_spin_splitting_meV": 0, "valence_spin_splitting_coefficient_α_eV_Å": 0, "conduction_spin_splitting_meV": 0, "conduction_spin_splitting_coefficient_α_eV_Å": 0}, "structure": {"cell": {"a": 13.557, "b": 8.05, "c": 6.405, "beta": 93.86}, "sites": [["Ga", "4i", 0.1803, 0, 0.6264], ["Ge", "2a", 0, 0, 0], ["Br", "4i", 0.1777, 0, 0.2581], ["Br", "4i", 0.3423, 0, 0.7517], ["Br", "8j", 0.0905, 0.2304, 0.7455]], "relaxed_in": "r²SCAN+rVV10", "starting_structure": "a calculated one, made by putting other elements into a structure from the Materials Project or the Crystallography Open Database and relaxing it with the learned potential PET-OMat"}, "ground_state": {"method": "r²SCAN+rVV10", "program": "dft", "energy_above_hull_meV_per_atom": 12, "magnetic_order": "none"}, "notes_on_the_results": {"notes": ["Without the coupling, neither edge is a threefold level that lies clear of the other bands, so no split-off energy is given.", "The remaining notes are on the crystal's structure and ground state.", "The crystal lies 12 meV per atom above another structure of this formula, one from Alexandria in space group C2/c."]}, "run_times": {"this_property": ["r²SCAN single point, 2 runs (11 atoms): 10 s (30 k-points) and 25 s (120 k-points) on 4 vCPUs (Intel Xeon).", "r²SCAN single point with band energies (11 atoms, 30 k-points, bands at 68 k-points): 14 s on 16 vCPUs (Intel Xeon).", "r²SCAN single point with band energies, 2 runs (11 atoms, 30 k-points): 14 s (bands at 34 k-points) and 24 s (bands at 15 k-points) on 4 vCPUs (Intel Xeon).", "r²SCAN+SOC single point with band energies (11 atoms, 30 k-points, with a search for the band edges over many further k-points): 9 s on 16 vCPUs (AMD EPYC).", "Together these used 11 vCPU-minutes."]}}